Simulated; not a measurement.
{"formula": "Ga8SbAs7", "space_group": "F-43m", "property": "point defect", "of": {"defect": "interstitial H"}, "method": {"name": "DD-RSH-CAM supercell at one k-point, with the atoms relaxed from where r²SCAN left them after a search in PBEsol, and corrected for its size, with r²SCAN's changes of energy in a larger supercell of 128 atoms", "program": "VASP 6.6.1, with our DFT code for the band gap and the permittivities, and pydefect 0.10.1 for the correction", "known_error": "Hydrogen's levels were 0.13 eV from measured ones on average in eight semiconductors; those tests had no larger supercell and no relaxation in the hybrid."}, "notes": ["Those differ slightly, which adds to the error of any difference between the runs, and can by itself fail a check.", "Charges from +1 to −1 were calculated, in a supercell of 64 atoms whose images lie 11.5 Å apart. There, at one mean-value k-point, away from Γ, VASP relaxed 22 defect structures with PBEsol, and then, with r²SCAN, the best at each charge that the defect held. A relaxation stops, often at its first step in the second functional, once it is predicted to gain under 4 meV more in the first or 8 meV in the second, and that gain is counted. One that runs out of steps may have up to 50 meV left. The size correction (after Kumagai and Oba) uses a static permittivity of 13.2, from our DFT code's perturbation theory with r²SCAN. That functional gives this crystal a direct gap of only 0.55 eV, so the permittivity is a rough one, from a coarse k-mesh that avoids the points of high symmetry.", "Only its likeliest places were calculated, so a lower one may have been missed. Only the nearest neighbours are listed, so longer bonds may be left out.", "The remaining notes are on the crystal's structure and ground state.", "With spin–orbit coupling a gap in r²SCAN is usually too narrow, so it needn't be nearer the real one than the gap without."], "caution": "The crystal's structure or ground state is in some doubt; see the notes after the results.", "structure": {"cell": {"a": 11.455}, "sites": [["Ga", "16e", 0.1295, 0.1295, 0.1295], ["Ga", "16e", 0.6247, 0.6247, 0.6247], ["Sb", "4a", 0, 0, 0], ["As", "4b", 0.5, 0.5, 0.5], ["As", "24g", 0.0001, 0.25, 0.25]], "relaxed_in": "r²SCAN", "starting_structure": "an ordered model of a disordered alloy, made by putting other elements into a structure from the Materials Project or the Crystallography Open Database and relaxing it with the learned potential PET-OMat"}, "values": {"host_band_gap_eV": 1.02, "stable_charges": [1, -1], "transition_levels": [{"charges": "+1/-1", "above_valence_band_eV": 0.8, "below_conduction_band_eV": 0.22}]}, "ground_state": {"method": "r²SCAN", "program": "our DFT code", "energy_above_hull_meV_per_atom": 18, "magnetic_order": "none"}, "notes_on_the_results": {"notes": ["VASP then relaxed the perfect cell and two of the defect's structures in DD-RSH-CAM, on the same lattice. The perfect cell's atoms hardly moved. The valence-band top is the perfect cell's highest level, moved by r²SCAN's step from its k-point to the true top, and the gap of 1.0 eV is DD-RSH-CAM's by our DFT code. These values leave out spin–orbit coupling, which narrows the ground state's gap by 0.14 eV. DD-RSH-CAM's share of exact exchange falls from 100% at short range to 8% at long range, which is the inverse of the crystal's electronic permittivity, and is half way between at 0.4 Å.", "With r²SCAN, VASP also relaxed the states that are stable or nearly so in a larger supercell, of 128 atoms whose images lie 16.2 Å apart, and corrected them likewise. That changed their energies by +0.02 eV at +1 and +0.11 eV at −1. DD-RSH-CAM wasn't run in that cell, and its energies at those charges are given the same changes.", "As the Fermi level rises through the gap, the defect's charge goes from +1 to −1. (+1/−1) lies 0.80 eV above the valence-band top and 0.22 eV below the conduction-band bottom. It takes more than one electron at once (negative U), and there the charge 0 lies 0.22 eV higher by a hydrogen-like estimate.", "Counting from the valence-band top, the study from r²SCAN's energies, in HSE06's gap of 0.9 eV, has (+1/−1) at 0.65 eV. That puts (+1/−1) 0.26 eV below HSE06's conduction-band bottom.", "At a charge of +1, it has 1 As at 1.52 Å. At a charge of −1, it has 1 Ga at 1.75 Å.", "The defect's own relaxation in DD-RSH-CAM gained 0.03 eV at +1 and 0.04 eV at −1.", "From H₂ gas at 1000 K and 1 bar, whatever else that would form, H⁺ costs 1.40 eV with the Fermi level at the valence-band top.", "The remaining notes are on the crystal's structure and ground state.", "Without spin–orbit coupling, a narrow gap in r²SCAN of a compound of Sb, Te, Hg or Tl can be too wide as well as too narrow."]}, "run_times": {"this_property": ["Our DFT code, r²SCAN DFPT permittivity and Born charges with their ground state (16 atoms, 5×5×5 k-mesh, further k-points of its own for the field's response): 69 s on 16 vCPUs (AMD EPYC).", "Our DFT code, RPA@r²SCAN dielectric matrix at one q-point with its ground state (16 atoms, 1 k-point, 1,567 empty bands, 150 eV screening cutoff): 31 s on 16 vCPUs (AMD EPYC).", "Our DFT code, DD-RSH-CAM single point (16 atoms, 4×4×4 k-mesh): 1.9 min on 16 vCPUs (AMD EPYC).", "Our DFT code, r²SCAN single point (16 atoms, 3×3×3 k-mesh): 9 s on 4 vCPUs (Intel Xeon Platinum 8488C).", "Our DFT code, HSE06 single point (16 atoms, 4×4×4 k-mesh): 40 s on 16 vCPUs (AMD EPYC).", "Our DFT code, r²SCAN single point with band energies (16 atoms, 4×4×4 k-mesh, bands at 4 k-points): 15 s on 4 vCPUs (Intel Xeon 6975P-C).", "Our DFT code, r²SCAN DFPT permittivity and Born charges with their ground state (16 atoms, 3×3×3 k-mesh): 7.4 min on 4 vCPUs (Intel Xeon Platinum 8175M).", "Our DFT code, r²SCAN DFPT Γ-point phonons with their ground state (16 atoms, 3×3×3 k-mesh): 15 min on 16 vCPUs (AMD EPYC).", "pydefect, finite-size charge corrections, 26 runs: 2 to 4 s each on 4 vCPUs (AMD EPYC), summing to 61 s.", "Its runs, timed or not, include those on the perfect crystal, and the semilocal search for the defect's structures."]}}